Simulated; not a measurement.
{"formula": "Sr4GeP4", "space_group": "P4_2/nmc", "property": "electronic permittivity and Born charges", "method": {"name": "HSE06 perturbation theory, with the ions held, on the structure from r²SCAN+rVV10", "program": "dft", "known_error": "In our tests of HSE06 on 19 crystals without moments, the electronic permittivity was typically 2% from the measured one, and at worst 35% too low."}, "notes": ["The structure's stability wasn't tested in HSE06."], "caution": "Some of these results are doubtful; see the notes after them.", "structure": {"origin_choice": 2, "cell": {"a": 8.714, "c": 6.407}, "sites": [["Sr", "8g", 0.25, 0.0186, 0.5679], ["Ge", "2a", 0.75, 0.25, 0.75], ["P", "8g", 0.25, 0.5235, 0.0468]], "relaxed_in": "r²SCAN+rVV10", "starting_structure": "a calculated one from the Alexandria database"}, "values": {"electronic_permittivity": null, "refractive_index": null, "principal_refractive_indices": null, "birefringence": null, "reflectance_below_the_gap": null, "electronic_polarisability_Å3_per_formula_unit": null, "electronic_permittivity_tensor": null, "born_charges_e": null}, "ground_state": {"method": "r²SCAN+rVV10", "program": "dft", "energy_above_hull_meV_per_atom": 31, "magnetic_order": "none"}, "notes_on_the_results": {"notes": ["The numbers that follow are only as calculated, and are too unsure to count as results. The response to a field didn't converge with the k-points of our usual mesh, and no finer one was run.", "Electronic permittivity ε∞, with the ions held: 7.12 in the plane of a and b and 6.98 along c, with a mean of 7.08. Well below the gap and above the vibrations, the mean gives a refractive index of 2.660, and the birefringence is 0.026, with the lower index for a field along c.", "Born charges in e, as means over directions: Sr +2.39 (principal values +2.00, +2.46 and +2.71), Ge +2.23, P −2.95 (principal values −3.84, −2.75 and −2.26).", "Where the gap without exact exchange is narrow or closed, as it is here, HSE06's electronic permittivity can be far off.", "The remaining notes are on the crystal's structure and ground state.", "The crystal lies 31 meV per atom above another structure of this formula, one from the Materials Project in space group P-43n.", "At its size, the gap in r²SCAN+rVV10 is typically 20 to 40% too narrow, by our tests, and can be under half the real one."]}, "run_times": {"this_property": ["HSE06 single point (18 atoms, 16 k-points): 29 s on 16 vCPUs (Intel Xeon).", "HSE06 DFPT permittivity and Born charges with their ground state (18 atoms, 16 k-points): 12 min on 32 vCPUs (Intel Xeon).", "Together these used 6.4 vCPU-hours."]}}